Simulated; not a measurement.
{"formula": "Rb2NaAmCl6", "space_group": "C2/m", "property": "magnetic ground state among collinear orders", "method": {"name": "r²SCAN+rVV10", "program": "dft", "known_error": "On compounds of Ce, Yb and the actinides in our tests, it told rightly whether a magnet has a net moment or is an antiferromagnet in 29 of 41, and gave moments to 30 of 43 that have no magnetic order."}, "notes": ["The moments are spins alone, and a site's is that within a sphere whose radius is about 0.4 of its atom's shortest bond.", "The values with spin–orbit coupling rest on a further run, with no atom moved and the spins started along c. All the others leave it out.", "Nearly all the compounds of Am from which the hull is built are copies of like elements' compounds, so a missing competing phase is likelier than usual.", "A partly filled 5f shell has several states in r²SCAN, and a calculation can end in one that is up to 0.1 eV per atom above the lowest, with another gap and another ranking of the magnetic orders. An order of the 5f electrons can distort a crystal far more here than it really does: in our tests it strained a cubic one by 3.5%. In our tests against measurement, r²SCAN bound trivalent americium too weakly, by about 0.8 eV for each Am atom, and tetravalent by 0.4. So it can make americium divalent where it really isn't.", "The moments on americium are the spins alone, without the orbital moment. In trivalent americium, the usual kind, the orbital moment cancels the spin, so americium may really have no moment.", "r²SCAN puts the filled 5f levels of americium too high and the empty ones too low, so the real gap may be much wider than r²SCAN's, as it was by 1.5 to 2 eV in our tests of three dioxides.", "With spin–orbit coupling a gap in r²SCAN+rVV10 is usually too narrow, so it needn't be nearer the real one than the gap without."], "caution": "Some of these results are doubtful; see the notes after them.", "structure": {"cell": {"a": 13.027, "b": 7.371, "c": 7.691, "beta": 126.04}, "sites": [["Rb", "4i", 0.2537, 0, 0.7614], ["Na", "2a", 0, 0, 0], ["Am", "2d", 0, 0.5, 0.5], ["Cl", "4i", 0.2501, 0, 0.3355], ["Cl", "8j", 0.0469, 0.2511, 0.7942]], "relaxed_in": "r²SCAN+rVV10", "starting_structure": "a guess, made by putting other elements into another crystal's structure, with its cell estimated from like compounds, by learned potentials and a fit to DFT's volumes"}, "values": {"magnetic_order": "antiferromagnetic", "kind_of_order_is_decided_in_this_method": false, "net_moment_μB_per_formula_unit": 0.0, "site_moments_μB": {"Am": [5.71, -5.71]}, "with_spin_orbit": {"sizes_of_spin_moments_μB": {"Am": 5.54}}, "without_it_on_the_same_k_points": {"sizes_of_spin_moments_μB": {"Am": 5.71}}, "list_of_orders": [{"order": "parallel spins", "energy_meV_per_magnetic_atom": 0}, {"order": "the ground state's order (spins opposed in 1/3 of the Am–Am pairs at 7.51 Å)", "energy_meV_per_magnetic_atom": 34}, {"order": "spins opposed in all of the Am–Am pairs at 7.51 Å", "energy_meV_per_magnetic_atom": 202}]}, "ground_state": {"method": "r²SCAN+rVV10", "program": "dft", "energy_above_hull_meV_per_atom": 38}, "notes_on_the_results": {"notes": ["By their coarse meshes of k-points, the list's energies can be several meV off.", "The crystal's relaxation began in space group Fm-3m with 10 atoms in the primitive cell, and didn't keep that symmetry.", "The magnetic order is undecided, since a start with parallel spins from this structure ends lower. The values are for the lowest order that the search found. Spins are parallel out to 7.37 Å, and opposed in half of the Am–Am pairs at 7.49 Å and in all at 7.69 Å. With its spins parallel, the net moment is 6.00 μB per formula unit, which counts the spin outside the spheres too.", "This is the lowest state, but for one that is told of below, found from ten collinear starts. The list's distances and energies, per Am, are from rougher runs with fewer k-points, on one structure from earlier in the search, far from the final one. With the two compared states relaxed and with the full k-points, this state lies 137 meV per Am below parallel spins. In the list, the state at +202 is a metal.", "This order ends lower than in the list, after a relaxation that strains the crystal by up to 3.0% and shifts atoms by up to 0.61 Å.", "A start with parallel spins that is relaxed from this order's structure ends 38 meV per Am below it, whether or not its spins stayed parallel, which leaves the order in doubt. So the larger difference holds a change of structure, and isn't only a coupling of the spins.", "The starting structure's symmetry leaves electrons in a partly filled degenerate level, so strains that split it were tried too, and led to this state. Parallel spins weren't found with it split alike, so the difference between the two isn't a coupling of spins alone.", "Spin–orbit coupling, which the search of orders leaves out, splits an f shell's levels by itself, so the real crystal may gain nothing by distorting.", "The spins lie far apart for so large a coupling. So the final difference probably comes from a distortion or a state that only one of the orders reached."]}}